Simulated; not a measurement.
{"formula": "Cs2EuSnCl6", "space_group": "Fm-3m", "property": "orbital make-up of the electronic states", "method": {"name": "r²SCAN+rVV10, with Löwdin's projections of the states", "program": "our DFT code", "known_error": "In our tests on 61 crystals, our DFT code and VASP agreed within 0.05 eV on a centre and 1 point on a share nine times in ten, but another choice of orbitals often changes a share by 10 to 60% of itself, and typically moves a centre by 0.1 eV, or by 0.3 for an early metal's d and 0.7 for a metal's p."}, "notes": ["Our DFT code projects the states on free atoms' orbitals, made orthogonal by Löwdin's method, and our own script averages over energy, so counts and shares are approximate.", "A shell's centre is the mean energy of the middle 80% of its filled states, over all its element's atoms, and its marks are the means around their 10% and 90% points. Its count includes its share of the bonds, so a formally empty shell has one too.", "Energies are from the valence-band top, and states are counted down to −12 eV, or −17 for Cs 5p, Eu 5d, Sn 5s, Sn 5p and Cl 3p. A shell may have gaps between its marks, so its centre is a mean and needn't be a level. Weight in a distant band can pull a mark far out, and the centre too.", "The shares of the highest filled and the lowest empty state are means over any states that are degenerate with them. Those within 0.3 eV can differ, since a flatter band nearby can outweigh that state.", "The rest of the states lies in shells that aren't named, such as most elements' outer s, or in no orbital, as between the atoms. Most metals' empty p shells aren't projected on, so their neighbours' counts and shares take in part of that weight.", "The empty d shell of Cs isn't projected on, so the other atoms' shares take in part of that weight.", "The d shell of Eu is wide enough to take in part of the neighbours' states, so its weight in the filled states can be too high.", "These states are calculated without spin–orbit coupling, which would split Cs 5p, Eu 4f and Sn 5p.", "The remaining notes are on the crystal's structure and ground state.", "r²SCAN can make the volume of a compound of divalent Eu 5% too small.", "r²SCAN puts europium's filled 4f states too high, so the real gap may be much wider than r²SCAN's.", "With spin–orbit coupling a gap in r²SCAN+rVV10 is usually too narrow, so it needn't be nearer the real one than the gap without.", "r²SCAN+rVV10 can choose the wrong magnetic order, or give one to a crystal that really has none."], "structure": {"cell": {"a": 11.136}, "sites": [["Cs", "8c", 0.25, 0.25, 0.25], ["Eu", "4a", 0, 0, 0], ["Sn", "4b", 0.5, 0.5, 0.5], ["Cl", "24e", 0.2501, 0, 0]], "relaxed_in": "r²SCAN+rVV10", "starting_structure": "a calculated one from the Alexandria database"}, "values": {"filled_shells": {"Cs 5p": {"electrons_per_atom": 6.0, "centre_eV": -10.51, "lower_mark_eV": -10.6, "upper_mark_eV": -10.5}, "Eu 5d": {"electrons_per_atom": 1.0, "centre_eV": -5.65, "lower_mark_eV": -7.0, "upper_mark_eV": -4.4}, "Eu 4f": {"electrons_per_atom": 7.0, "centre_eV": -0.08, "lower_mark_eV": -0.1, "upper_mark_eV": 0.0}, "Sn 5s": {"electrons_per_atom": 1.8, "centre_eV": -6.94, "lower_mark_eV": -9.3, "upper_mark_eV": -2.9}, "Sn 5p": {"electrons_per_atom": 1.1, "centre_eV": -6.46, "lower_mark_eV": -6.8, "upper_mark_eV": -5.8}, "Cl 3p": {"electrons_per_atom": 5.5, "centre_eV": -5.3, "lower_mark_eV": -6.5, "upper_mark_eV": -4.6}}, "shares_within_0.3_eV_of_the_valence_band_top_percent": {"Eu 4f": 98, "Cl 3p": 1}, "shares_within_0.3_eV_of_the_conduction_band_bottom_percent": {"Sn 5p": 56, "Eu 5d": 11, "Cl 3p": 7, "the rest": 25}, "shares_of_the_highest_filled_state_percent": {"Eu 4f": 96, "Cl 3p": 3, "Sn 5s": 1, "the rest": 1}, "shares_of_the_lowest_empty_state_percent": {"Sn 5p": 55, "Eu 5d": 12, "Cl 3p": 4, "the rest": 29}, "other_spins_edge_below_the_valence_band_top_eV": 2.63, "other_spins_edge_above_the_conduction_band_bottom_eV": 0.2, "top_and_bottom_have_opposite_spins": false}, "ground_state": {"method": "r²SCAN+rVV10", "program": "our DFT code", "energy_above_hull_meV_per_atom": 48, "magnetic_order": "ferromagnetic"}, "notes_on_the_results": {"notes": ["The highest energy at which Cs 5p holds most of the states is −10.42 eV, and the next band begins 1.00 eV above that.", "The remaining notes are on the crystal's structure and ground state.", "The spins lie 7.9 Å or more apart and hardly couple, so they would be paramagnetic at all but the lowest temperatures."]}, "run_times": {"this_property": ["Our DFT code, r²SCAN+rVV10 single point with density of states (10 atoms, 4×4×4 k-mesh, 9×9×9 k-mesh for the density of states, spin-polarised): 60 s on 16 vCPUs (Intel Xeon)."]}}